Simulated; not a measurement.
{"formula": "CoMnO4", "space_group": "Pmc2_1", "property": "magnetic ground state among collinear orders", "method": {"name": "r²SCAN+U+rVV10 (U = 2.3 eV on Co and 1.7 eV on Mn)", "program": "dft", "known_error": "On oxides and halides with a U in our tests, it told rightly whether a magnet has a net moment or is an antiferromagnet in 158 of 184, missed measured ordered moments by 0.3 μB on average, and gave an order to 10 of 11 that really have none. Its competing phases and elements may have used one too. Put on one zero, their energies agreed within 0.13 meV per atom in nine of ten, but about one magnetic run in fifty ended in another state."}, "notes": ["The moments are spins alone, and a site's is that within a sphere whose radius is about 0.4 of its atom's shortest bond.", "A label such as O2 counts that element's sites, in the structure's order.", "In our tests on oxides, the gap in r²SCAN with a U missed measured ones by 0.5 eV on average, and was about as often too wide as too narrow."], "caution": "Some of these results are doubtful; see the notes after them.", "structure": {"cell": {"a": 2.845, "b": 4.896, "c": 8.76}, "sites": [["Co", "2a", 0, 0.1686, 0], ["Mn", "2b", 0.5, 0.3313, 0.5002], ["O", "2a", 0, 0.162, 0.3923], ["O", "2a", 0, 0.4992, 0.1081], ["O", "2b", 0.5, 0.0054, 0.107], ["O", "2b", 0.5, 0.3321, 0.8929]], "relaxed_in": "r²SCAN+U+rVV10 (U = 2.3 eV on Co and 1.7 eV on Mn)", "starting_structure": "a calculated one from the Materials Project"}, "values": {"magnetic_order": "ferromagnetic", "kind_of_order_is_decided_in_this_method": true, "net_moment_μB_per_formula_unit": 4.0, "magnetisation_T": 0.76, "site_moments_μB": {"Co": 1.15, "Mn": 2.67, "O2": -0.06, "O1": -0.06, "O4": -0.09, "O3": -0.1}, "list_of_orders": [{"order": "parallel spins", "energy_meV_per_magnetic_atom": 0}, {"order": "spins opposed in none of the Co–Mn pairs at 2.83 Å, all at 4.67 Å and all of the Co–Co pairs at 4.68 Å", "energy_meV_per_magnetic_atom": 1.4}, {"order": "spins opposed in half of the Co–Mn pairs at 2.83 Å, none at 4.67 Å and all of the Co–Co pairs at 4.68 Å", "energy_meV_per_magnetic_atom": 3.1}, {"order": "spins opposed in all of the Co–Mn pairs at 2.83 Å, none at 4.67 Å and all of the Co–Co pairs at 4.68 Å", "energy_meV_per_magnetic_atom": 12.3}, {"order": "Co opposed to Mn (spins opposed in all of the Co–Mn pairs at 2.83 Å, all at 4.67 Å and none of the Co–Co pairs at 4.68 Å)", "energy_meV_per_magnetic_atom": 12.5}]}, "ground_state": {"method": "r²SCAN+U+rVV10", "program": "dft", "energy_above_hull_meV_per_atom": 145}, "notes_on_the_results": {"notes": ["By their coarse meshes of k-points, the list's energies can be several meV off.", "The crystal's relaxation moved far from the starting structure.", "The crystal's relaxation began in space group P2_1 with 12 atoms in the primitive cell, and ended within 0.03 Å of the higher symmetry of space group Pmc2_1.", "Another structure of this formula, one from the Materials Project in space group Cmmm, lies 53 meV per atom below the crystal.", "This is the lowest state found from 33 collinear starts. The list's distances and energies, per Co or Mn atom, are from rougher runs with fewer k-points, on the structure relaxed from parallel spins. With the two compared states relaxed and with the full k-points, the best other state lies 1.4 meV per Co or Mn atom higher. The list leaves out further states, from +3.5 up.", "The electrons with a U may settle in several states, and this is the lowest that a search found in this cell. A run that starts from free atoms' orbitals, with high parallel spins, ends instead in a metal. That lies 187 meV per atom above the lowest state that a search of the orbitals finds, with both on a starting guess that a learned potential had relaxed and DFT hadn't."]}}